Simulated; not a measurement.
{"formula": "FeCo2Al3", "space_group": "P4/mmm", "property": "magnetocrystalline anisotropy and orbital moments", "method": {"name": "r²SCAN with spin–orbit coupling, in the projected form, by second variation, summed by tetrahedra", "program": "dft", "known_error": "On 20 ferromagnetic metals in our tests, given their measured structures and orders, it had the measured easy direction for 16 and the anisotropy constant within a factor of two for 10, but another order can reverse its sign. r²SCAN has no unique form for spins that can tilt. On 60 random magnets with small cells, in the DFT code but with smearing, older PAW data and coarser k-meshes, the spin–orbit part in its multicollinear form, which we trust less, differed from the projected form's by a median of 21%, and had the other sign for 6. In the projected form, second variation came within 10% of self-consistent runs for 56 of the 58 of those that had both."}, "notes": ["In the calculated order, spins are opposed in all of the Co–Co pairs at 2.79 Å and in all of the Fe–Fe pairs at 2.79 Å. The real crystal's pattern can be another.", "The anisotropy is for 0 K, and includes the dipolar energy. We haven't tested the orbital moments against measurements.", "The remaining notes are on the crystal's structure and ground state.", "r²SCAN puts the magnetic metals Cr, Fe and Co too low in energy beside many of their compounds, so one that has been made can seem unstable, most of all where that element is among its competing phases.", "r²SCAN can give a metal moments that are too large, or that the real one lacks, and can choose the wrong order."], "structure": {"cell": {"a": 2.791, "c": 9.054}, "sites": [["Fe", "1a", 0, 0, 0], ["Co", "2g", 0, 0, 0.3398], ["Al", "1d", 0.5, 0.5, 0.5], ["Al", "2h", 0.5, 0.5, 0.179]], "relaxed_in": "r²SCAN", "starting_structure": "a calculated one from the Alexandria database"}, "values": {"anisotropy_constant_MJ_per_m3": -0.13, "anisotropy_energy_meV_per_magnetic_atom": -0.019, "easy_plane_at_right_angles_to": "c", "direction_is_clear_of_the_k_point_error": true, "orbital_moments_μB": {"spins along c": {"Fe": 0.042, "Co": 0.024}, "spins along a": {"Fe": 0.046, "Co": 0.029}}}, "ground_state": {"method": "r²SCAN", "program": "dft", "energy_above_hull_meV_per_atom": 12, "magnetic_order": "antiferromagnetic"}, "notes_on_the_results": {"notes": ["Spin–orbit coupling is added to the collinear state by second variation. In r²SCAN the spin moments within atomic spheres are Fe ±2.07, Co ±0.69 μB. The magnetic atoms are taken to be those of Fe and Co.", "The spins lie in the plane at right angles to c. Along c they cost 0.0190 meV per magnetic atom more, so K = −0.129 MJ/m³, to within about 0.009 from the k-points and how they are summed.", "In meV per magnetic atom, the energy along a less that along c is made of −0.0287 from spin–orbit coupling in second variation with smearing, −0.0006 from removing the smearing and +0.0103 from the dipolar fields between the atoms (without a sample's shape). Half the change in each element's spin–orbit energy is Fe −0.0426, Co +0.0169, Al −0.0030. That splits what two elements cause together equally between them, and would add up to the first part if second order were exact.", "Orbital moments are means over a site's atoms, projected on orthogonalised (Löwdin) atomic orbitals, in second variation, and positive where parallel to the atom's spin.", "The dipolar part is summed over the spin density of the run without spin–orbit coupling. It leaves out each atom's field on itself, taking an atom to be all the points that lie nearest to it. With touching spheres as the atoms, it would be +0.0088 meV per magnetic atom, in place of +0.0103.", "In its projected form, r²SCAN sees the spin density only along the direction that is being tested, so a tilt of the spins away from that direction has no exchange field.", "The finest k-mesh has 2,304 points. The directions' energies are summed on it by tetrahedra, which have no smearing but converge more slowly with the k-mesh. The density, the spin and orbital moments and the elements' shares have a Gaussian smearing of 0.1 eV. The PAW data and the cutoff, of 561 eV, are the defaults of the DFT code."]}, "run_times": {"this_property": ["r²SCAN single point (12 atoms, 288 k-points, spin-polarised): 41 s on 4 vCPUs (Intel Xeon).", "NumPy and SciPy, dipolar sum over the spin density: 11 s on 4 vCPUs (Intel Xeon).", "r²SCAN single point with force-theorem magnetic anisotropy, continued from the converged state (12 atoms, 288 k-points, 2,304-point k-mesh for the non-self-consistent bands, spin-polarised): 6.7 min on 4 vCPUs (Intel Xeon).", "Together these used 30 vCPU-minutes."]}}